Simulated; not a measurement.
{"formula": "TaBO4", "space_group": "I4_1/amd", "property": "surface energy and band edges", "of": {"face": "(1 0 1)", "termination": "BO, with O at 0.42 Å beneath it as cut"}, "method": {"name": "r²SCAN on a slab, with HSE06 for the band edges that are marked so", "program": "dft", "known_error": "In our tests on ten faces, ionisation energies were on average 0.4 eV off in HSE06 and 0.8 in r²SCAN, and up to 1.1 and 1.7 too low (MgO), and seven faces' affinities 0.3 and 0.4 eV off on average, and up to 0.9 and 1.2; the surface energy is untested."}, "notes": ["The band edges are the crystal's own, and leave out the face's states in the gap.", "The cut breaks 7.8 B–O (1.47 Å) and 7.8 Ta–O (2.10 Å) bonds per nm², for the two new faces together.", "The slab is bare and stoichiometric. A learned potential (PET-OMat) chose its cut and starting positions, from which r²SCAN relaxed it, with its middle held. A reconstruction may have been missed.", "The values leave out spin–orbit coupling.", "The remaining notes are on the crystal's structure and ground state.", "In a wide-gap oxide of Ti, V, Nb, Ta, Mo or W, the gap in r²SCAN is typically 0 to 15% below the measured edge of absorption, by our tests."], "values": {"surface_energy_J_per_m2": 1.01, "ionisation_energy_eV": 7.36, "electron_affinity_eV": 3.31, "ionisation_energy_hse06_eV": 8.18, "electron_affinity_hse06_eV": 2.93, "gap_at_face_eV": 3.72, "empty_surface_states_below_conduction_bottom_eV": 0.32, "tensile_surface_stress_averaged_over_directions_N_per_m": 3.5, "outer_atoms_move_out_from_slab_middle_A": {"O": -0.01, "B": -0.36}}, "structure": {"origin_choice": 2, "cell": {"a": 6.223, "c": 5.481}, "sites": [["Ta", "4a", 0, 0.75, 0.125], ["B", "4b", 0, 0.25, 0.375], ["O", "16h", 0, 0.0715, 0.1997]], "relaxed_in": "r²SCAN", "starting_structure": "a measured one from the Crystallography Open Database", "slab": {"atoms": 60, "thickness_A": 20.6, "surface_cell": {"a": 5.18, "b": 5.18, "gamma": 106.2}}}, "ground_state": {"method": "r²SCAN", "program": "dft", "energy_above_hull_meV_per_atom": 0, "magnetic_order": "none"}, "run_times": {"this_property": ["The learned potential PET-OMat, first guess at the structure, which DFT may not use (12 atoms): 8 s on 4 vCPUs (Intel Xeon).", "The learned potential PET-OMat, screening and relaxations of candidate slabs, 3 runs (at most 128 atoms): from 72 s (1 face) to 9.9 min (13 faces) on 16 vCPUs (AMD EPYC), summing to 13 min.", "r²SCAN relaxation in a fixed cell, 3 runs (cell with vacuum): from 44 s (36 atoms, 16 k-points, 5 steps) to 87 s (36 atoms, 16 k-points, 7 steps) on 4 vCPUs, summing to 3.4 min.", "r²SCAN relaxation in a fixed cell, 3 runs (cell with vacuum): from 19 s (60 atoms, 16 k-points, 2 steps) to 33 s (96 atoms, 8 k-points, 5 steps) on 16 vCPUs (AMD EPYC), summing to 75 s.", "r²SCAN single point, 8 runs: from 3 s (12 atoms, 96 k-points) to 45 s (60 atoms, 12 k-points, cell with vacuum) on 4 vCPUs, summing to 2.7 min.", "r²SCAN single point, 4 runs (cell with vacuum): from 11 s (60 atoms, 6 k-points) to 23 s (96 atoms, 12 k-points) on 16 vCPUs (AMD EPYC), summing to 69 s.", "r²SCAN single point with band energies, 3 runs (cell with vacuum): from 22 s (60 atoms, 16 k-points, bands at 24 k-points) to 56 s (96 atoms, 12 k-points, bands at 22 k-points) on 16 vCPUs (AMD EPYC), summing to 1.9 min.", "r²SCAN single point with band energies, 2 runs (12 atoms, bands at 1 k-point): 4 s (45 k-points) and 6 s (4×4×4 k-mesh) on 4 vCPUs (AMD EPYC).", "HSE06 single point with band energies, 2 runs (12 atoms, 45 k-points): 5 s (bands at 1 k-point) and 9 s (bands at 2 k-points) on 16 vCPUs.", "HSE06 single point, 3 runs (cell with vacuum): from 99 s (36 atoms, 9 k-points) to 8.2 min (60 atoms, 6 k-points) on 16 vCPUs (AMD EPYC), summing to 12 min.", "Together these used 8.2 vCPU-hours.", "These runs were for 3 cuts of its faces together."]}}